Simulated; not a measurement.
{"formula": "In5SnSb3Te", "space_group": "P1", "property": "band gap", "method": {"name": "HSE06, without phonons or spin–orbit coupling, but for the values that name the coupling", "program": "dft"}, "notes": ["The change that spin–orbit coupling makes to the gap is from HSE06 made self-consistent with it.", "The gap with the coupling is the one to compare with measurement.", "In our tests on 16 gaps under 4 eV, HSE06 with the coupling was 0.2 eV narrower than measured on average, and it can be 1 eV narrower in an ionic crystal."], "caution": "Some of these results are doubtful; see the notes after them.", "values": {"band_gap_eV": 0.31, "gap_type": "direct", "valence_top_at": "Γ", "conduction_bottom_at": "Γ", "least_direct_gap_eV": 0.31, "band_gap_with_spin_orbit_eV": 0.09, "least_direct_gap_with_spin_orbit_eV": 0.09}, "structure": {"cell": {"a": 6.549, "b": 8.034, "c": 8.017, "alpha": 80.25, "beta": 65.87, "gamma": 65.92}, "sites": [["In", "1a", 0, 0, 0], ["In", "1a", 0.1793, 0.4049, 0.201], ["In", "1a", 0.3926, 0.8074, 0.385], ["In", "1a", 0.602, 0.1951, 0.5753], ["In", "1a", 0.7985, 0.6151, 0.7836], ["Sn", "1a", 0.0499, 0.1037, 0.2897], ["Sb", "1a", 0.2497, 0.5044, 0.49], ["Sb", "1a", 0.4368, 0.9036, 0.6896], ["Sb", "1a", 0.8452, 0.704, 0.0877], ["Te", "1a", 0.642, 0.3071, 0.8876]], "relaxed_in": "r²SCAN+rVV10", "starting_structure": "a calculated one from the Materials Project"}, "ground_state": {"method": "r²SCAN+rVV10", "program": "dft", "energy_above_hull_meV_per_atom": 10, "band_gap_eV": 0.08, "band_gap_with_spin_orbit_eV": 0.0, "magnetic_order": "none"}, "notes_on_the_results": {"notes": ["In so narrow a gap the coupling may have inverted the bands, which this calculation doesn't check."], "on_the_method": {"known_error": "In our tests on 27 semiconductors to which it gave under 1 eV, HSE06 missed the measured gap by 0.2 eV on average."}}, "run_times": {"this_property": ["HSE06 single point (10 atoms, 48 k-points): 33 s on 32 vCPUs (Intel Xeon).", "HSE06 single point, 2 runs (10 atoms): 8 s (12 k-points) and 14 s (3×3×3 k-mesh) on 16 vCPUs.", "HSE06 single point with band energies, 3 runs (10 atoms, 48 k-points, bands at 7 k-points): 42 to 75 s each on 32 vCPUs (Intel Xeon), summing to 2.8 min.", "HSE06 single point with band energies, 4 runs (10 atoms, bands at 7 k-points): from 30 s (12 k-points) to 77 s (3×3×3 k-mesh) on 16 vCPUs, summing to 3.1 min.", "HSE06+SOC single point (10 atoms, 3×3×3 k-mesh): 8.7 min on 16 vCPUs (AMD EPYC).", "HSE06+SOC single point with band energies, 2 runs (10 atoms, 3×3×3 k-mesh, bands at 7 k-points): 13 to 22 min each on 32 vCPUs (AMD EPYC).", "Together these used 24 vCPU-hours."]}}